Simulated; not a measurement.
{"formula": "LiMo2O5(AsO4)", "space_group": "Pmmn", "property": "Seebeck coefficient against doping and temperature", "of": {"carriers": "holes"}, "method": {"name": "Boltzmann equation at a constant relaxation time, on HSE06's bands with spin–orbit coupling, as our own script fitted them to its levels and r²SCAN's", "program": "The DFT code and BoltzTraP2 26.3.1", "known_error": "In our only tests with gaps over 1 eV in r²SCAN, on three oxides and TiCoSb, whose gaps reach 2.2 eV, it fell short of all 14 measured coefficients, typically by a third. Our checks add no k-points between the lines that a note describes, so a value can occasionally be off by several times what they show, above all where many bands cross near an edge, as in a supercell."}, "notes": ["Each mass is that of one parabolic band with as many holes and the same conductivity or Seebeck coefficient.", "While one sign of carrier conducts, the coefficient depends on how the relaxation time changes with energy, and not on its length. The second set of values has scattering in proportion to the density of states, which in doped crystals missed measurements by more, nearly always falling short, and sometimes had the wrong sign.", "Doping only moves the Fermi level in the static crystal's bands, which is crude at 10²¹ per cm³. Phonon drag and polarons are left out, and whether the crystal can be so doped or so heated isn't calculated.", "The remaining notes are on the crystal's structure and ground state.", "In a wide-gap oxide of Ti, V, Nb, Ta, Mo or W, the gap in r²SCAN is typically 0 to 15% below the measured edge of absorption, by our tests."], "caution": "Some of these results are doubtful; see the notes after them.", "values": {"net_doping_per_cm3": [1e+18, 1e+19, 1e+20, 1e+21], "seebeck_coefficient_microvolt_per_K": {"300 K": [728, 530, 332, 139], "600 K": [800, 602, 404, 209], "900 K": [835, 637, 438, 241]}, "seebeck_coefficient_with_scattering_by_density_of_states_microvolt_per_K": {"300 K": [705, 506, 309, 114], "600 K": [772, 574, 376, 182], "900 K": [813, 615, 417, 221]}, "seebeck_coefficient_by_axis_microvolt_per_K": {"a": {"300 K": [735, 536, 338, 145], "600 K": [801, 603, 404, 208], "900 K": [831, 633, 434, 236]}, "b": {"300 K": [702, 504, 306, 112], "600 K": [796, 597, 400, 214], "900 K": [852, 654, 456, 263]}, "c": {"300 K": [729, 531, 334, 145], "600 K": [803, 604, 406, 212], "900 K": [842, 643, 445, 248]}}, "conductivity_over_relaxation_time_1e18_per_ohm_m_s": {"300 K": [0.0075, 0.075, 0.74, 6.9], "600 K": [0.0062, 0.062, 0.62, 5.9], "900 K": [0.0054, 0.054, 0.53, 5.1]}, "conductivity_over_relaxation_time_by_axis_1e18_per_ohm_m_s": {"a": {"300 K": [0.017, 0.17, 1.7, 17], "600 K": [0.015, 0.15, 1.5, 14], "900 K": [0.013, 0.13, 1.3, 12]}, "b": {"300 K": [0.0045, 0.045, 0.44, 3.5], "600 K": [0.0032, 0.032, 0.32, 2.9], "900 K": [0.0028, 0.028, 0.28, 2.7]}, "c": {"300 K": [0.00066, 0.0066, 0.066, 0.62], "600 K": [0.00056, 0.0056, 0.056, 0.53], "900 K": [0.00049, 0.0049, 0.049, 0.47]}}, "fermi_level_below_the_valence_band_top_eV": {"300 K": [-0.16, -0.1, -0.04, 0.04], "600 K": [-0.37, -0.25, -0.13, 0.0], "900 K": [-0.6, -0.42, -0.25, -0.06]}, "conductivity_mass_in_electron_masses": {"300 K": [3.8, 3.8, 3.8, 4.1], "600 K": [4.5, 4.5, 4.5, 4.8], "900 K": [5.2, 5.3, 5.3, 5.5]}, "seebeck_mass_in_electron_masses": {"300 K": [6.2, 6.2, 6.1, 5.5], "600 K": [5.4, 5.4, 5.4, 5.2], "900 K": [4.7, 4.7, 4.7, 4.5]}, "highest_power_factor_over_relaxation_time_1e10_W_per_m_K2_s": {"300 K": 14, "600 K": 26, "900 K": 30}, "doping_at_that_power_factor_per_cm3": {"300 K": 7e+20, "600 K": 1e+21, "900 K": 1e+21}, "seebeck_coefficient_at_that_power_factor_microvolt_per_K": {"300 K": 173, "600 K": 209, "900 K": 241}, "gap_of_these_bands_eV": 4.26}, "structure": {"origin_choice": 2, "cell": {"a": 5.462, "b": 7.585, "c": 8.892}, "sites": [["Li", "2a", 0.25, 0.25, 0.1082], ["Mo", "4e", 0.25, 0.0398, 0.7617], ["As", "2b", 0.25, 0.75, 0.4566], ["O", "2a", 0.25, 0.25, 0.883], ["O", "4e", 0.25, 0.562, 0.5592], ["O", "4f", 0.007, 0.25, 0.6459], ["O", "8g", 0.0055, 0.5683, 0.8348]], "relaxed_in": "r²SCAN", "starting_structure": "a measured one from the Crystallography Open Database"}, "ground_state": {"method": "r²SCAN", "program": "dft", "energy_above_hull_meV_per_atom": 19, "magnetic_order": "none"}, "notes_on_the_results": {"notes": ["The bands are r²SCAN's, corrected by a fit to HSE06's own levels at 36 k-points. Near the edges the fit misses a point that is left out of it by about 8 meV, on average.", "The bands have a gap of 4.26 eV, against a gap of 3.09 eV in r²SCAN with spin–orbit coupling.", "Within 0.3 eV of their top, the valence bands have maxima at the zone-boundary point k = (0, 0.5, 0.5) (one valley, shared by 2 bands) and at the zone-boundary point k = (0, 0.5, 0.5) (one valley, shared by 2 bands, 0.12 eV lower). Here k is in the reciprocal axes of the conventional cell. Valleys with a barrier of under 15 meV between them count as one. Where two bands cross, the interpolation can make the crossing look like a valley.", "The sums count the calculated bands' states within 1.2 eV of the band edges, with BoltzTraP2's limit on the Fermi function's argument (fd._FD_XMAX) set to 60. For the second set, our script finds the mean squared velocity at each energy in bins of 0.005 meV, on up to eight randomly shifted k-meshes.", "BoltzTraP2 interpolated the bands from 339 k-points that symmetry leaves distinct, and misses further points near the edges by about 1 meV. The crystal's lattice planes lie up to 8.9 Å apart, so each k-point near a band edge was put on a line of 12 across the zone, at right angles to those planes. As a check, the sums were repeated with lines of half as many, and with a Fourier series that is smoother from one line to the next, each time with other random shifts. That changes the given tables of Seebeck coefficients and conductivities by 3% or less, with a coefficient's size taken as at least 86 μV/K and at most 500.", "The values without an axis are for grains of all orientations side by side. It can conduct under 5% as well along c as it does at best, so the coefficient there is of little use.", "The highest power factor is sought among the dopings of 10¹⁷ to 10²¹ per cm³ that give the coefficient the carriers' own sign, and leave the Fermi level within 0.5 eV of the gap. At 600 and 900 K it is still rising at one of those limits."]}, "run_times": {"this_property": ["r²SCAN+SOC single point with band energies, 6 runs (26 atoms, 24 k-points): from 9 s (bands at 4 k-points) to 1.7 min (bands at 61 k-points) on 16 vCPUs, summing to 5.7 min.", "Gaussian-process model of a hybrid's correction to the bands, 3 runs: 1 to 2 s each on 4 vCPUs (Intel Xeon), summing to 5 s.", "HSE06+SOC single point with band energies, 4 runs (26 atoms, 12 k-points, light settings): from 44 s (bands at 6 k-points) to 2.7 min (bands at 9 k-points) on 32 vCPUs, summing to 5.2 min.", "r²SCAN+SOC single point with band energies, 3 runs (26 atoms, 24 k-points, bands at 65 k-points): 74 to 83 s each on 16 vCPUs (Intel Xeon), summing to 3.9 min.", "BoltzTraP2, band interpolation and Boltzmann transport, 3 runs (26 atoms, 22 bands): from 20 s (200 irreducible k-points) to 21 s (339 irreducible k-points) on 4 vCPUs (AMD EPYC), summing to 62 s.", "BoltzTraP2, band interpolation and search for valleys (26 atoms, 22 bands, 150 irreducible k-points): 2 s on 4 vCPUs (AMD EPYC).", "Together these used 5.4 vCPU-hours."]}}